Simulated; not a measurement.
{"formula": "MgCoZn2", "space_group": "I4/mmm", "property": "electric field gradients and quadrupole couplings", "method": {"name": "r²SCAN", "program": "dft", "known_error": "In our tests on 74 crystals, none a known magnet or with a U, 83 quadrupole couplings lay typically 10% from the measured ones, but small ones can be far off, and in four salts with nearly degenerate d orbitals Fe's Mössbauer splittings were mostly 1.6 to 3 times too large."}, "notes": ["The gradients are for atoms at rest. Vzz is the tensor's principal value of largest size. A coupling is the size of eQVzz/h, for the isotope's tabulated quadrupole moment Q (Stone, IAEA, INDC(NDS)-0833, 2021).", "The gradients are those of the magnetic state, whose order, uneven filling of the orbitals or slight distortion can give a site a gradient or an asymmetry that the structure's symmetry forbids. Where it makes a site's atoms differ, the largest is given. An NQR line leaves out the hyperfine field of that order, which would split it.", "The remaining notes are on the crystal's structure and ground state.", "r²SCAN puts the magnetic metals Cr, Fe and Co too low in energy beside many of their compounds, so one that has been made can seem unstable, most of all where that element is among its competing phases.", "r²SCAN can give a metal moments that are too large, or that the real one lacks, and can choose the wrong order."], "caution": "Some of these results are doubtful; see the notes after them.", "values": {"sites": {"Mg": {"Vzz_1e21_V_per_m2": 1.46, "asymmetry": 0.0, "isotope": "25Mg", "quadrupole_coupling_size_MHz": 7.03, "highest_NQR_line_MHz": 2.11}, "Co": {"Vzz_1e21_V_per_m2": -4.65, "asymmetry": 0.0, "Vzz_axis": "along c", "isotope": "59Co", "quadrupole_coupling_size_MHz": 47.2, "highest_NQR_line_MHz": 10.1}, "Zn": {"Vzz_1e21_V_per_m2": -3.21, "asymmetry": 0.0, "isotope": "67Zn", "quadrupole_coupling_size_MHz": 9.48, "highest_NQR_line_MHz": 2.84}}}, "structure": {"cell": {"a": 3.721, "c": 7.95}, "sites": [["Mg", "2a", 0, 0, 0], ["Co", "2b", 0, 0, 0.5], ["Zn", "4d", 0, 0.5, 0.25]], "relaxed_in": "r²SCAN", "starting_structure": "a calculated one from the Alexandria database"}, "ground_state": {"method": "r²SCAN", "program": "dft", "energy_above_hull_meV_per_atom": 107, "magnetic_order": "ferromagnetic"}, "notes_on_the_results": {"notes": ["By Löwdin's projections, Co's d orbitals hold 8.09 electrons, and dxy + dx²−y² − (dxz + dyz)/2 − dz² is −0.08, with z along the axis of Vzz. These counts move charge from anions to cations, so they compare only between sites with like neighbours, and to about 0.03 electron. A positive imbalance makes Vzz more positive, but uneven p orbitals, which aren't counted, often outweigh it.", "At Mg and Zn, a coarser mesh of k-points may change the gradient by up to a quarter, or by 0.04 × 10²¹ V/m² where it is small."]}, "run_times": {"this_property": ["r²SCAN single point with electric field gradients, 2 runs (4 atoms, spin-polarised): 26 s (7,776 k-points) and 1.7 min (18,000 k-points) on 16 vCPUs (Intel Xeon).", "r²SCAN single point (4 atoms, 4,800 k-points, spin-polarised): 66 s on 4 vCPUs (Intel Xeon).", "Together these used 38 vCPU-minutes."]}}